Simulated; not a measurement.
{"formula": "MgZn7O8", "space_group": "P3m1", "property": "doping limits", "method": {"name": "r²SCAN supercells of the charged native defects, at one k-point, corrected for their size, and set against HSE06's band edges", "program": "VASP 6.6.1, with our DFT code for the band edges and the permittivity, and pydefect 0.10.1 for the correction", "known_error": "Where two crystals' limits differed by 0.75 eV or more, the one with the lower value had reached the higher measured carrier density in 26 of 26 p-type pairs, mostly against three oxides, and 36 of 47 n-type ones, and in wide gaps the limits can be too hopeful by 0.7 eV or more."}, "notes": ["The limits are from vacancies of Mg, Zn and O; interstitial Mg, Zn and O; the antisites O on Mg, O on Zn, Mg on O and Zn on O. Of the sites of O, only three were calculated. Net charges are in brackets, with any spin. With its electrons paired, each is taken at its usual charges, or, if it has none, at growing charges of both signs, up to one that is too great for it, and beyond 4 only as far as its ions' full charges lead. Unpaired electrons are tried where one of those states has a level for them. A listed state needn't be the defect's stable one anywhere in the gap, and at a high charge may include carriers that the host traps beside it. The supercell has 96 atoms, and its images lie 10.4 Å apart. There, at one mean-value k-point, away from Γ, VASP relaxed 91 defect structures with PBEsol, and then, with r²SCAN, each defect's best at each charge that it held. A relaxation stops, often at its first step in the second functional, once it is predicted to gain under 4 meV more in the first or 8 meV in the second, and that gain is counted. One that runs out of steps may have up to 50 meV left. The size correction (after Kumagai and Oba) uses a static permittivity of 8.2 to 9.1 by axis.", "A limit is the Fermi level at which the first of these native defects costs nothing, and says nothing of whether a dopant dissolves or is shallow.", "The remaining notes are on the crystal's structure and ground state.", "The gap of an oxide of Zn, Cd, In or tetravalent Sn in r²SCAN is often half the real one."], "caution": "Some of these results are doubtful; see the notes after them.", "values": {"host_band_gap_eV": 2.82, "p_type_limit_above_valence_band_eV": 0.13, "n_type_limit_below_conduction_band_eV": -1.64, "growth_for_these_limits": "the best for each doping"}, "structure": {"cell": {"a": 6.478, "c": 5.199}, "sites": [["Mg", "1a", 0, 0, 0], ["Zn", "1b", "1/3", "2/3", 0.4987], ["Zn", "3d", 0.5007, 0.4993, 0.998], ["Zn", "3d", 0.8332, 0.1668, 0.5005], ["O", "1a", 0, 0, 0.3792], ["O", "1b", "1/3", "2/3", 0.8799], ["O", "3d", 0.5001, 0.4999, 0.3796], ["O", "3d", 0.8342, 0.1658, 0.8809]], "relaxed_in": "r²SCAN", "starting_structure": "a calculated one from the Materials Project"}, "ground_state": {"method": "r²SCAN", "program": "our DFT code", "energy_above_hull_meV_per_atom": 12, "magnetic_order": "none"}, "notes_on_the_results": {"notes": ["Aligned by the mean electrostatic potential, HSE06's valence-band top lies 0.92 eV below r²SCAN's, and its conduction-band bottom 0.36 eV above r²SCAN's, whose gap is 1.54 eV with the supercell's settings. The chemical potentials are bounded by the crystal's competing phases, calculated in our DFT code with r²SCAN at 0 K, and by O₂ at 1000 K and 1 bar, with free energies from CODATA and the NIST-JANAF tables. Any lower form of its own formula is ignored. These energies put the crystal 12 meV per atom above its competing phases of other formulas, which is within the functional's error, so it is taken as level with them, which narrows the chemical potentials' range or fixes them.", "p-type limit: 0.13 eV, counted from the valence-band top into the gap. With the Fermi level there, the O vacancy (2+) costs nothing. This is with chemical potentials, counted from the elements at 0 K, of −4.85 eV for Mg, −2.17 eV for Zn and −1.10 eV for O, in equilibrium with O₂ gas at 1000 K and 1 bar, solid MgO from the Materials Project and solid ZnO from the Materials Project.", "In that growth, with the Fermi level at the valence-band top, the formation energies, in the order in which the donors would pin it, are −0.26 eV for the O vacancy (2+), 0.22 eV for interstitial Mg (2+), 0.27 eV for interstitial Zn (2+), 1.55 eV for Zn on O (4+), 1.60 eV for Mg on O (4+), 2.24 eV for Zn on O (3+, spin 1/2), 2.79 eV for Mg on O (3+, spin 1/2), 2.31 eV for Zn on O (2+), 3.71 eV for Mg on O (2+), 4.78 eV for O on Mg (2+), 4.80 eV for O on Mg (+, spin 1/2) and 4.93 eV for O on Zn (+, spin 1/2). Around the O vacancy (2+), its 4 nearest Zn (at first 1.98 Å away) move about 0.45 Å outwards.", "n-type limit: −1.64 eV, counted from the conduction-band bottom into the gap, and so inside the band. Only with the Fermi level there would the Mg vacancy (2−) cost nothing. This is with chemical potentials, counted from the elements at 0 K, of −2.67 eV for Mg, 0.00 eV for Zn and −3.27 eV for O, in equilibrium with elemental Zn, solid MgO from the Materials Project and solid ZnO from the Materials Project.", "In that growth, with the Fermi level at the conduction-band bottom, the formation energies, in the order in which the acceptors would pin it, are 3.27 eV for the Mg vacancy (2−), 3.50 eV for the Zn vacancy (2−), 4.48 eV for interstitial O (2−), 9.38 eV for O on Mg (4−), 9.49 eV for O on Zn (4−), 8.76 eV for O on Mg (3−, spin 1/2), 8.87 eV for O on Zn (3−, spin 1/2), 8.00 eV for O on Zn (2−), 8.01 eV for O on Mg (2−), 4.42 eV for the Mg vacancy (−, spin 1/2), 4.86 eV for interstitial O (−, spin 1/2), 5.50 eV for the Zn vacancy (−, spin 1/2), 8.56 eV for O on Mg (−, spin 1/2) and 8.60 eV for O on Zn (−, spin 1/2). Where a defect costs more at a greater charge, by these energies it never takes that charge with the Fermi level in the gap. Around the Mg vacancy (2−), its 4 nearest O (at first 1.96 Å away) move by 0.2 to 0.6 Å outwards.", "HSE06 often falls short in a gap this wide. DD-RSH-CAM, a hybrid whose exact exchange follows the crystal's screening in r²SCAN, puts the band edges 4.4 eV apart, by our DFT code and without spin–orbit coupling. In oxides that is often 0.5 eV or more too wide. With its edges in place of HSE06's, the same defects would give a p-type limit of 1.43 eV and an n-type limit of −1.37 eV. In our tests on four oxides and nitrides, published n-type limits lay within about 0.2 eV of DD-RSH-CAM's, and three p-type ones between the two hybrids'.", "O on Mg (4+), O on Mg (3+) and O on Zn (2+) are left out, since each doesn't hold that charge here, and takes electrons from the valence band or from distant atoms. Mg on O (2−), Mg on O (−), Zn on O (2−) and Zn on O (−) are left out, since each doesn't hold that charge here, and gives electrons to the conduction band or to distant atoms. Whether a defect holds a charge was tested only in PBEsol or r²SCAN, so a state that is left out might be held with the Fermi level between r²SCAN's band edge and HSE06's. Both limits lie beyond r²SCAN's own band edges, so such a state could pin the Fermi level sooner. A hole or an electron in a wide orbital that is made of a band's own states is taken to move with that band's edge from r²SCAN to HSE06. The formation energies above include that change, which is 0.92 eV for the Zn vacancy (−, spin 1/2). Far inside a band, a charge state that wasn't calculated can form first. So may one that the defect doesn't hold at the band's edge. Such a limit can therefore be too hopeful, by up to about 1 eV."]}, "run_times": {"this_property": ["Our DFT code, r²SCAN single point (16 atoms, 60 k-points): 10 s on 4 vCPUs (Intel Xeon 6975P-C).", "Our DFT code, HSE06 single point (16 atoms, 60 k-points): 25 s on 16 vCPUs (AMD EPYC).", "Our DFT code, r²SCAN single point with band energies (16 atoms, 150 k-points, bands at 4 k-points): 10 s on 4 vCPUs (AMD EPYC).", "Our DFT code, r²SCAN DFPT Γ-point phonons, permittivity and Born charges with their ground state (16 atoms, 150 k-points, further k-points of its own for the field's response): 1.8 min on 16 vCPUs (Intel Xeon).", "pydefect, finite-size charge corrections, 117 runs: 2 s each on 4 vCPUs (Intel Xeon), summing to 3.9 min.", "Our DFT code, r²SCAN DFPT permittivity and Born charges with their ground state (16 atoms, 150 k-points, further k-points of its own for the field's response): 2.7 min on 4 vCPUs (Intel Xeon 6975P-C).", "Our DFT code, RPA@r²SCAN dielectric matrix at one q-point with its ground state (16 atoms, 9 k-points, 788 empty bands, 150 eV screening cutoff): 42 s on 16 vCPUs (AMD EPYC).", "Our DFT code, DD-RSH-CAM single point (16 atoms, 60 k-points): 36 s on 16 vCPUs (AMD EPYC).", "Its runs, timed or not, include those on the perfect crystal, and any on an element, but not those behind its hull of competing phases."]}}